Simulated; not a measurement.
{"formula": "KFeNbSe3", "space_group": "P2_1/m", "property": "effective masses", "method": {"name": "r²SCAN without spin–orbit coupling or phonons, as the bare bands' conductivity masses, averaged over each edge's carriers at 300 K", "program": "The DFT code and BoltzTraP2 26.3.1", "known_error": "We have no test on magnets, whose masses depend strongly on the functional."}, "notes": ["A carrier's mass is the harmonic mean over directions.", "The distance to the next band is the least at one k-point, among the states within 0.1 eV of the edge.", "The moments are held in their order, which a real crystal may have lost at 300 K. Another order, even of nearly the same energy, can halve or double a heavy mass.", "Values are capped at 50 mₑ. A heavier mass is only rough, and the interpolation's noise can make it far too light.", "The remaining notes are on the crystal's structure and ground state.", "r²SCAN's large moments can open a gap in a chalcogenide or pnictide of Fe, Co or Ni that is really a metal, as FeSe is, though a real gap may also be over twice as wide.", "r²SCAN can choose the wrong magnetic order, or give one to a crystal that really has none.", "r²SCAN puts the magnetic metals Cr, Fe and Co too low in energy beside many of their compounds, so this crystal's energy above the hull may be too high."], "caution": "Some of these results are doubtful; see the notes after them.", "structure": {"cell": {"a": 8.623, "b": 3.703, "c": 9.774, "beta": 115.35}, "sites": [["K", "2e", 0.2495, 0.25, 0.2605], ["Fe", "2e", 0.0839, 0.25, 0.6037], ["Nb", "2e", 0.7047, 0.25, 0.1786], ["Se", "2e", 0.1007, 0.25, 0.8562], ["Se", "2e", 0.5375, 0.25, 0.8689], ["Se", "2e", 0.7636, 0.25, 0.4613]], "relaxed_in": "r²SCAN", "starting_structure": "a calculated one from the Alexandria database"}, "values": {"electron_mass_mₑ": 0.95, "electron_masses_by_direction_mₑ": {"along b": 0.37, "along [101]": 2.2, "at 7° from [10−1]": "over 50"}, "electron_density_of_states_mass_mₑ": 1.7, "effective_density_of_conduction_states_at_300_K_per_cm3": 5.7e+19, "distance_to_the_next_conduction_band_of_its_spin_eV": 0.09, "hole_mass_mₑ": 1.0, "hole_masses_by_direction_mₑ": {"along b": 0.46, "at 2° from [101]": 1.4, "at 6° from [10−1]": 20}, "hole_density_of_states_mass_mₑ": 2.2, "effective_density_of_valence_states_at_300_K_per_cm3": 8.1e+19, "distance_to_the_next_valence_band_of_its_spin_eV": 0.25}, "ground_state": {"method": "r²SCAN", "program": "dft", "energy_above_hull_meV_per_atom": 28, "magnetic_order": "antiferromagnetic", "kind_of_order_is_decided_in_this_method": false}, "notes_on_the_results": {"notes": ["Electrons: 0.37 mₑ along b, 2.24 along [101] and 73 at 7° from [10−1], with a harmonic mean of 0.95. Their density-of-states mass, with all bands and valleys, is 1.73 mₑ. At the edge's own wavevector, the next band of its spin lies 0.32 eV higher. Among the states within 0.1 eV of the edge, that vertical distance falls to about 0.09 eV.", "The gap of these bands, 0.27 eV, is well under HSE06's, 0.68, but HSE06 can overstate the gaps of such compounds, so either may be the nearer.", "The real crystal may be a metal, without these band edges.", "The magnetic cell is twice as large as the crystal's primitive cell. That folds the bands, so the next band can be the same one, brought from another wavevector.", "The remaining notes are on the crystal's structure and ground state.", "The magnetic order is undecided, since the lowest states are too close to rank with confidence.", "The gap depends on the order: in r²SCAN and on the same k-points, another state, with a net moment of 2.0 μB per formula unit, has a gap that is 0.16 eV narrower."]}, "run_times": {"this_property": ["r²SCAN single point with band energies, 7 runs (24 atoms, 72 k-points, spin-polarised): from 24 s (bands at 1 k-point) to 8.4 min (bands at 320 k-points) on 16 vCPUs (Intel Xeon), summing to 26 min.", "BoltzTraP2, band interpolation and Boltzmann transport (24 atoms, 14 bands, 680 irreducible k-points): 24 s on 4 vCPUs (AMD EPYC).", "Together these used 6.8 vCPU-hours."]}}